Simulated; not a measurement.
{"formula": "Zn3InGaO6", "space_group": "R3m", "property": "point defect", "of": {"defect": "Si on Ga's site"}, "method": {"name": "r²SCAN supercell at one k-point, searched from several starting structures in PBEsol, corrected for its size, and set against HSE06's band edges", "program": "VASP 6.6.1, with our DFT code for the band edges and the permittivity, and pydefect 0.10.1 for the correction"}, "notes": ["Charges from +1 to −1 were calculated, in a supercell of 99 atoms whose images lie 9.9 Å apart. There, at one mean-value k-point, away from Γ, VASP relaxed ten defect structures with PBEsol, and then, with r²SCAN, the best at each charge that the defect held. A relaxation stops, often at its first step in the second functional, once it is predicted to gain under 4 meV more in the first or 8 meV in the second, and that gain is counted. One that runs out of steps may have up to 50 meV left. The size correction (after Kumagai and Oba) uses a static permittivity of 9.6 to 11.5 by axis.", "The remaining notes are on the crystal's structure and ground state.", "The gap of an oxide of Zn, Cd, In or tetravalent Sn in r²SCAN is often half the real one."], "caution": "Some of these results are doubtful; see the notes after them.", "structure": {"cell": {"a": 3.288, "c": 41.393}, "sites": [["Zn", "3a", 0, 0, 0], ["Zn", "3a", 0, 0, 0.1243], ["Zn", "3a", 0, 0, 0.5197], ["In", "3a", 0, 0, 0.2599], ["Ga", "3a", 0, 0, 0.3955], ["O", "3a", 0, 0, 0.0624], ["O", "3a", 0, 0, 0.1719], ["O", "3a", 0, 0, 0.3481], ["O", "3a", 0, 0, 0.4431], ["O", "3a", 0, 0, 0.5671], ["O", "3a", 0, 0, 0.9528]], "relaxed_in": "r²SCAN", "starting_structure": "a calculated one from the Materials Project"}, "values": {"host_band_gap_eV": 2.8, "stable_charges": [1, 0], "transition_levels": [{"charges": "+1/0", "above_valence_band_eV": 2.77, "below_conduction_band_eV": 0.03, "kind": "shallow donor"}], "formation_energy_with_fermi_level_at_valence_band_top_eV": {"+1": -1.69, "0": 1.07}, "formation_energy_with_fermi_level_in_mid_gap_eV": -0.3, "growth_for_these_energies": {"favours_the_defect": "most", "chemical_potentials_from_elements_at_0_K_eV": {"Si": -3.16, "Ga": -0.81}, "in_equilibrium_with": ["the phases into which the crystal would decompose, in its place", "solid In₂O₃ from the Materials Project", "solid ZnO from the Materials Project", "solid ZnGa₂O₄ from the Materials Project", "solid InO from Alexandria", "solid Zn₂SiO₄ from the Materials Project"]}}, "ground_state": {"method": "r²SCAN", "program": "our DFT code", "energy_above_hull_meV_per_atom": 14, "magnetic_order": "none"}, "notes_on_the_results": {"notes": ["Aligned by the mean electrostatic potential, HSE06's valence-band top lies 0.92 eV below r²SCAN's, and its conduction-band bottom 0.32 eV above r²SCAN's, whose gap is 1.55 eV with the supercell's settings. Unless it is said below, a deep level stays put while those edges move, so its depth changes by that edge's shift.", "The level (+1/0) is shallow: no deeper state of its electron was found by a search that began in PBEsol, and a hydrogen-like model with a calculated band mass of 0.23 free-electron masses binds it by roughly 0.03 eV.", "At a charge of +1, it has 5 O at 1.71 to 1.81 Å, where Ga had 5 O at 1.90 to 1.97 Å.", "These energies put the crystal 14 meV per atom above its competing phases of other formulas, which is within the functional's error, so it is taken as level with them, which narrows the chemical potentials' range or fixes them.", "At a charge of −1 the extra electrons spread widely from each of the search's usual starting structures that settled in PBEsol, whose conduction band lies too low. So four distorted starting structures were relaxed again at a k-point where that band lies 0.60 eV higher. None gave a settled structure with those electrons localised in the gap. A DX centre isn't ruled out.", "O₂ is taken as no richer than at 1000 K and 1 bar, and all else is at 0 K. With the Fermi level less than 1.69 eV above the valence-band top its energy is below zero, so it would form until it had pushed the Fermi level back.", "Only the nearest neighbours are listed, so longer bonds may be left out. HSE06 often makes so wide a gap too narrow, by a few tenths of an eV or, in the widest, by over 2 eV, so levels may lie further from one edge or both than is given, and one just inside the true gap may be missed. The edges' error also passes into the formation energies of charged states, and of those with a shallow or localised carrier."], "on_the_method": {"known_error": "Twenty donors' levels were 0.15 eV from measured ones on average, but the seven deeper than 0.1 eV were 0.4 off and the worst 1.4; formation energies were 0.5 eV off for Schottky and Frenkel pairs, nearly all in halides, and a like calculation of neutral oxygen vacancies was 0.8 eV off."}}, "run_times": {"this_property": ["Our DFT code, r²SCAN single point (11 atoms, 100 k-points): 7 s on 4 vCPUs (Intel Xeon Platinum 8488C).", "Our DFT code, HSE06 single point with band energies (11 atoms, 100 k-points, bands at 1 k-point): 48 s on 16 vCPUs (AMD EPYC).", "Our DFT code, r²SCAN single point with band energies (11 atoms, 169 k-points, bands at 4 k-points): 10 s on 4 vCPUs (AMD EPYC).", "Our DFT code, r²SCAN DFPT Γ-point phonons, permittivity and Born charges with their ground state (11 atoms, 128 k-points, further k-points of its own for the field's response): 62 s on 16 vCPUs (AMD EPYC).", "pydefect, finite-size charge corrections, 9 runs: 2 s each on 4 vCPUs, summing to 18 s.", "Its runs, timed or not, include those on the perfect crystal, and any on an element, but not those behind its hull of competing phases."]}}